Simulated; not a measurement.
{"formula": "Ti4Co7Ge6", "space_group": "Im-3m", "property": "orbital make-up of the electronic states", "method": {"name": "r²SCAN, with Löwdin's projections of the states", "program": "our DFT code", "known_error": "In our tests on 61 crystals, our DFT code and VASP agreed within 0.05 eV on a centre and 1 point on a share nine times in ten, but another choice of orbitals often changes a share by 10 to 60% of itself, and typically moves a centre by 0.1 eV, or by 0.3 for an early metal's d and 0.7 for a metal's p."}, "notes": ["Our DFT code projects the states on free atoms' orbitals, made orthogonal by Löwdin's method, and our own script averages over energy, so counts and shares are approximate.", "A shell's centre is the mean energy of the middle 80% of its filled states, over all its element's atoms, and its marks are the means around their 10% and 90% points. Its count includes its share of the bonds, so a formally empty shell has one too.", "Energies are from the Fermi level, and states are counted down to −12 eV, or −17 for Ti 3d, Ge 4s and Ge 4p. A shell may have gaps between its marks, so its centre is a mean and needn't be a level. Weight in a distant band can pull a mark far out, and the centre too.", "Densities of states are of both spins, and are converged to about 5%, except beside narrow peaks and in dips. Those at the Fermi level are averaged over about 0.1 eV, so beside a steep edge they take in its tail.", "The rest of the states lies in shells that aren't named, such as most elements' outer s, or in no orbital, as between the atoms. Most metals' empty p shells aren't projected on, so their neighbours' counts and shares take in part of that weight.", "The remaining notes are on the crystal's structure and ground state.", "r²SCAN puts the magnetic metals Cr, Fe and Co too low in energy beside many of their compounds, so one that has been made can seem unstable, most of all where that element is among its competing phases.", "r²SCAN can give a metal moments that are too large, or that the real one lacks, and can choose the wrong order."], "caution": "The crystal's structure or ground state is in some doubt; see the notes after the results.", "structure": {"cell": {"a": 7.613}, "sites": [["Ti", "8c", 0.25, 0.25, 0.25], ["Co", "2a", 0, 0, 0], ["Co", "12d", 0.25, 0, 0.5], ["Ge", "12e", 0.3117, 0, 0]], "relaxed_in": "r²SCAN", "starting_structure": "a calculated one from the Materials Project"}, "values": {"filled_shells": {"Ti 3d": {"electrons_per_atom": 2.9, "centre_eV": -2.51, "lower_mark_eV": -5.8, "upper_mark_eV": -0.7}, "Co 3d": {"electrons_per_atom": 7.9, "centre_eV": -2.23, "lower_mark_eV": -4.1, "upper_mark_eV": -0.9}, "Ge 4s": {"electrons_per_atom": 1.4, "centre_eV": -9.74, "lower_mark_eV": -11.7, "upper_mark_eV": -5.2}, "Ge 4p": {"electrons_per_atom": 3.1, "centre_eV": -4.17, "lower_mark_eV": -7.2, "upper_mark_eV": -1.6}}, "states_at_the_fermi_level_per_eV_per_atom": 0.49, "mean_states_per_eV_per_atom_in_ranges_from_the_fermi_level": {"−1.5 to 0 eV": 0.81, "−0.3 to 0 eV": 0.21, "0 to 0.3 eV": 0.76, "0 to 1.5 eV": 0.93}, "shares_at_the_fermi_level_percent": {"Co 3d": 51, "Ti 3d": 40, "Ge 4p": 7, "Ge 4s": 1, "the rest": 2}, "states_at_the_fermi_level_per_eV_per_atom_of_its_element": {"Ti 3d": 0.84, "Co 3d": 0.6, "Ge 4s": 0.012, "Ge 4p": 0.094}}, "ground_state": {"method": "r²SCAN", "program": "our DFT code", "energy_above_hull_meV_per_atom": 30, "magnetic_order": "ferrimagnetic"}, "notes_on_the_results": {"notes": ["Within 1.5 eV of the Fermi level the density of states, per eV and atom and averaged over about 0.1 eV, is highest (1.43) at +0.65 eV. It stays above half of that from +0.18 to +0.88 eV. Within 1.5 eV of the Fermi level it is lowest (0.11) at −0.20 eV.", "The remaining notes are on the crystal's structure and ground state.", "In its magnetic order, a distortion strains the crystal by up to 0.3% and shifts atoms by up to 0.02 Å, which is averaged out in the structure that is given."]}, "run_times": {"this_property": ["Our DFT code, r²SCAN single point with density of states (17 atoms, 7×7×7 k-mesh, 12×12×12 k-mesh for the density of states, spin-polarised): 5.3 min on 16 vCPUs (AMD EPYC)."]}}